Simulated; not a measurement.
{"formula": "RbLi2BiI6", "space_group": "R-3", "property": "effective masses", "method": {"name": "r²SCAN+rVV10 without spin–orbit coupling or phonons, as the bare bands' conductivity masses, averaged over each edge's carriers at 300 K", "program": "The DFT code and BoltzTraP2 26.3.1", "known_error": "Without spin–orbit coupling, masses in compounds of Tl, Pb, Bi, Po or At can be far off, and in our tests on two lead chalcogenides were about four times the measured ones or more."}, "notes": ["A carrier's mass is the harmonic mean over directions.", "The distance to the next band is the least at one k-point, among the states within 0.1 eV of the edge.", "Spin–orbit coupling on its heavy atoms can change the masses markedly.", "Coordinates of k are in the reciprocal axes of the conventional cell.", "The remaining notes are on the crystal's structure and ground state.", "Without spin–orbit coupling, the gap in r²SCAN+rVV10 of a compound of Pb, Bi or Po can be far wider than the real one, as it is in PbTe and Bi₂Te₃.", "With spin–orbit coupling a gap in r²SCAN+rVV10 is usually too narrow, so it needn't be nearer the real one than the gap without."], "values": {"electron_mass_mₑ": 2.9, "electron_masses_by_direction_mₑ": {"in the ab plane": 2.3, "along c": 5.6}, "electron_density_of_states_mass_mₑ": 3.9, "effective_density_of_conduction_states_at_300_K_per_cm3": 1.9e+20, "conduction_bottom_at": "zone-boundary point k = (0, 0, 1.5)", "distance_to_the_next_conduction_band_eV": 0.02, "hole_mass_mₑ": 2.4, "hole_masses_by_direction_mₑ": {"in the ab plane": 1.6, "along c": 40}, "hole_density_of_states_mass_mₑ": 8.2, "effective_density_of_valence_states_at_300_K_per_cm3": 5.9e+20, "valence_top_at": "near k = (0.14, 0.1, 0.58)", "distance_to_the_next_valence_band_eV": 0.03}, "structure": {"cell": {"a": 7.497, "c": 25.931}, "sites": [["Rb", "3a", 0, 0, 0], ["Li", "6c", 0, 0, 0.1671], ["Bi", "3b", 0, 0, 0.5], ["I", "18f", 0.0077, 0.3439, 0.4336]], "relaxed_in": "r²SCAN+rVV10", "starting_structure": "a calculated one from the Alexandria database"}, "ground_state": {"method": "r²SCAN+rVV10", "program": "dft", "energy_above_hull_meV_per_atom": 29, "magnetic_order": "none"}, "run_times": {"this_property": ["r²SCAN+rVV10 single point with band energies, 5 runs (10 atoms, 25 k-points): from 15 s (bands at 35 k-points) to 32 s (bands at 271 k-points) on 16 vCPUs (Intel Xeon), summing to 1.8 min.", "r²SCAN+rVV10 single point with band energies, 2 runs (10 atoms, 25 k-points): 8 s (bands at 1 k-point) and 12 s (bands at 8 k-points) on 4 vCPUs (Intel Xeon).", "BoltzTraP2, band interpolation and Boltzmann transport (10 atoms, 8 bands, 542 irreducible k-points): 20 s on 4 vCPUs (Intel Xeon).", "Together these used 32 vCPU-minutes."]}}